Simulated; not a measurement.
{"series": "A metal's adatom takes a ligand from the terrace and desorbs (the metal and its face: Ni on NiAl(110); the atoms of that element that it already has: 1; its other ligands, which are O atoms: 0; the atoms of that element on the cell's terrace: 1)", "what_changes": "the element that it takes", "about": "These values are gathered from the members' own records, and the series may have further members that aren't given here. A pair of members is compared in the methods that have both. The methods disagree on it if two put it in opposite orders, each by more than any stated margin, and it's otherwise too close to tell if one is within that margin. Signs are counted likewise. A percentage is null where the mean size is within the margin. Agreement between methods doesn't show that they're right.", "quantities": [{"quantity": "the barrier to the ligand's uptake, from the lowest earlier minimum, in eV", "methods_and_checks": ["Plane-wave PAW DFT on slabs in the DFT code, with no zero-point terms. A learned potential proposed the structures, r²SCAN+rVV10 converged them, and any other method is a single point on those. This sort of step hasn't been checked against measurements. In a related check of 14 measured bonds of H, O, Cl and I atoms to metals, r²SCAN+rVV10 overbound by a mean 12% (28% in the four with a halogen), where RPBE erred by 5%. RPBE has no dispersion term, so can put a state that dispersion binds, as it does a large adsorbed molecule, far too high. The methods' agreement is therefore also counted without it. Each member's path starts from just one arrangement. So a difference of several tenths of an eV, or as much as a barrier itself, may only reflect the side from which the ligand comes, or a missed path."], "members": [{"member": "F", "note": "Its own record lists a doubt. The barrier's saddle is that of a move before the uptake, with the new bond's atoms still 2.8 Å apart. Its path ends 0.30 eV above the lowest adsorbed product found.", "r²SCAN+rVV10": 0.01, "rev-vdW-DF2": 0.2, "RPBE": 0.14}, {"member": "Cl", "note": "Its own record lists a doubt. The barrier's saddle is that of the approach across the terrace, with the new bond's atoms still 4.7 Å apart. Its path ends 0.32 eV above the lowest adsorbed product found. The new bond forms over another saddle than the barrier's, which r²SCAN+rVV10 puts at +0.13 eV from the surface before the step.", "r²SCAN+rVV10": 0.16, "rev-vdW-DF2": 0.13, "RPBE": 0.15}, {"member": "Br", "note": "Its own record lists a doubt. Its path ends 0.26 eV above the lowest adsorbed product found.", "r²SCAN+rVV10": 0.23, "rev-vdW-DF2": 0.14, "RPBE": 0.07}], "agreement": {"margin": 0.03, "all methods but RPBE": {"on_each_member's_sign": {"agree": 2, "disagree": 0, "too_close_to_tell": 1}, "on_each_pair's_order": {"agree": 0, "disagree": 2, "too_close_to_tell": 1}}, "all methods": {"on_each_member's_sign": {"agree": 2, "disagree": 0, "too_close_to_tell": 1}, "on_each_pair's_order": {"agree": 0, "disagree": 3}}, "rev-vdW-DF2 against r²SCAN+rVV10": {"on_each_member's_sign": {"agree": 2, "disagree": 0, "too_close_to_tell": 1}, "on_each_pair's_order": {"agree": 0, "disagree": 2, "too_close_to_tell": 1}, "mean_difference": 0.0233, "mean_absolute_difference_as_percent_of_the_mean_size": 77.5, "mean_absolute_difference_in_changes_between_members_as_percent_of_their_mean_size": 127.3}, "RPBE against r²SCAN+rVV10": {"on_each_member's_sign": {"agree": 2, "disagree": 0, "too_close_to_tell": 1}, "on_each_pair's_order": {"agree": 0, "disagree": 2, "too_close_to_tell": 1}, "mean_difference": -0.0133, "mean_absolute_difference_as_percent_of_the_mean_size": 75.0, "mean_absolute_difference_in_changes_between_members_as_percent_of_their_mean_size": 131.8}}}, {"quantity": "the reaction energy of the ligand's uptake, to the lowest adsorbed product found, in eV", "methods_and_checks": ["Plane-wave PAW DFT on slabs in the DFT code, with no zero-point terms. A learned potential proposed the structures, r²SCAN+rVV10 converged them, and any other method is a single point on those. This sort of step hasn't been checked against measurements. In a related check of 14 measured bonds of H, O, Cl and I atoms to metals, r²SCAN+rVV10 overbound by a mean 12% (28% in the four with a halogen), where RPBE erred by 5%. RPBE has no dispersion term, so can put a state that dispersion binds, as it does a large adsorbed molecule, far too high. The methods' agreement is therefore also counted without it."], "members": [{"member": "F", "note": "Its own record lists a doubt.", "r²SCAN+rVV10": -0.4, "rev-vdW-DF2": -0.08, "RPBE": -0.07}, {"member": "Cl", "note": "Its own record lists a doubt.", "r²SCAN+rVV10": -0.23, "rev-vdW-DF2": -0.14, "RPBE": -0.33}, {"member": "Br", "note": "Its own record lists a doubt.", "r²SCAN+rVV10": -0.16, "rev-vdW-DF2": -0.15, "RPBE": -0.19}], "agreement": {"margin": 0.03, "all methods but RPBE": {"on_each_member's_sign": {"agree": 3, "disagree": 0}, "on_each_pair's_order": {"agree": 0, "disagree": 2, "too_close_to_tell": 1}}, "all methods": {"on_each_member's_sign": {"agree": 3, "disagree": 0}, "on_each_pair's_order": {"agree": 0, "disagree": 2, "too_close_to_tell": 1}}, "rev-vdW-DF2 against r²SCAN+rVV10": {"on_each_member's_sign": {"agree": 3, "disagree": 0}, "on_each_pair's_order": {"agree": 0, "disagree": 2, "too_close_to_tell": 1}, "mean_difference": 0.14, "mean_absolute_difference_as_percent_of_the_mean_size": 53.2, "mean_absolute_difference_in_changes_between_members_as_percent_of_their_mean_size": 129.2}, "RPBE against r²SCAN+rVV10": {"on_each_member's_sign": {"agree": 3, "disagree": 0}, "on_each_pair's_order": {"agree": 1, "disagree": 2}, "mean_difference": 0.0667, "mean_absolute_difference_as_percent_of_the_mean_size": 58.2, "mean_absolute_difference_in_changes_between_members_as_percent_of_their_mean_size": 179.2}}}, {"quantity": "the desorption energy of the lowest adsorbed product found, in eV", "methods_and_checks": ["Plane-wave PAW DFT on slabs in the DFT code, with no zero-point terms. A learned potential proposed the structures, r²SCAN+rVV10 converged them, and any other method is a single point on those. This sort of step hasn't been checked against measurements. In a related check of 14 measured bonds of H, O, Cl and I atoms to metals, r²SCAN+rVV10 overbound by a mean 12% (28% in the four with a halogen), where RPBE erred by 5%. RPBE has no dispersion term, so can put a state that dispersion binds, as it does a large adsorbed molecule, far too high. The methods' agreement is therefore also counted without it."], "members": [{"member": "F", "note": "Its own record lists a doubt.", "r²SCAN+rVV10": 3.72, "rev-vdW-DF2": 3.71, "RPBE": 2.78}, {"member": "Cl", "note": "Its own record lists a doubt.", "r²SCAN+rVV10": 2.84, "rev-vdW-DF2": 3.03, "RPBE": 1.96}, {"member": "Br", "note": "Its own record lists a doubt.", "r²SCAN+rVV10": 2.91, "rev-vdW-DF2": 3.13, "RPBE": 1.88}], "agreement": {"margin": 0.03, "all methods but RPBE": {"on_each_member's_sign": {"agree": 3, "disagree": 0}, "on_each_pair's_order": {"agree": 3, "disagree": 0}}, "all methods": {"on_each_member's_sign": {"agree": 3, "disagree": 0}, "on_each_pair's_order": {"agree": 2, "disagree": 1}}, "rev-vdW-DF2 against r²SCAN+rVV10": {"on_each_member's_sign": {"agree": 3, "disagree": 0}, "on_each_pair's_order": {"agree": 3, "disagree": 0}, "mean_difference": 0.133, "mean_absolute_difference_as_percent_of_the_mean_size": 4.4, "mean_absolute_difference_in_changes_between_members_as_percent_of_their_mean_size": 26.1}, "RPBE against r²SCAN+rVV10": {"on_each_member's_sign": {"agree": 3, "disagree": 0}, "on_each_pair's_order": {"agree": 2, "disagree": 1}, "mean_difference": -0.95, "mean_absolute_difference_as_percent_of_the_mean_size": 30.1, "mean_absolute_difference_in_changes_between_members_as_percent_of_their_mean_size": 17.0}}}, {"quantity": "the reaction energy, to the product in the gas, in eV", "methods_and_checks": ["Plane-wave PAW DFT on slabs in the DFT code, with no zero-point terms. A learned potential proposed the structures, r²SCAN+rVV10 converged them, and any other method is a single point on those. This sort of step hasn't been checked against measurements. In a related check of 14 measured bonds of H, O, Cl and I atoms to metals, r²SCAN+rVV10 overbound by a mean 12% (28% in the four with a halogen), where RPBE erred by 5%. RPBE has no dispersion term, so can put a state that dispersion binds, as it does a large adsorbed molecule, far too high. The methods' agreement is therefore also counted without it."], "members": [{"member": "F", "note": "Its own record lists a doubt.", "r²SCAN+rVV10": 3.31, "rev-vdW-DF2": 3.64, "RPBE": 2.71}, {"member": "Cl", "note": "Its own record lists a doubt.", "r²SCAN+rVV10": 2.62, "rev-vdW-DF2": 2.89, "RPBE": 1.63}, {"member": "Br", "note": "Its own record lists a doubt.", "r²SCAN+rVV10": 2.76, "rev-vdW-DF2": 2.99, "RPBE": 1.69}], "agreement": {"margin": 0.03, "all methods but RPBE": {"on_each_member's_sign": {"agree": 3, "disagree": 0}, "on_each_pair's_order": {"agree": 3, "disagree": 0}}, "all methods": {"on_each_member's_sign": {"agree": 3, "disagree": 0}, "on_each_pair's_order": {"agree": 3, "disagree": 0}}, "rev-vdW-DF2 against r²SCAN+rVV10": {"on_each_member's_sign": {"agree": 3, "disagree": 0}, "on_each_pair's_order": {"agree": 3, "disagree": 0}, "mean_difference": 0.277, "mean_absolute_difference_as_percent_of_the_mean_size": 9.6, "mean_absolute_difference_in_changes_between_members_as_percent_of_their_mean_size": 14.5}, "RPBE against r²SCAN+rVV10": {"on_each_member's_sign": {"agree": 3, "disagree": 0}, "on_each_pair's_order": {"agree": 3, "disagree": 0}, "mean_difference": -0.887, "mean_absolute_difference_as_percent_of_the_mean_size": 30.6, "mean_absolute_difference_in_changes_between_members_as_percent_of_their_mean_size": 68.1}}}]}